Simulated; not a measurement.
{"formula": "ScTiCu4Zn2", "space_group": "P4/mmm", "property": "orbital make-up of the electronic states", "method": {"name": "r²SCAN, with Löwdin's projections of the states", "program": "our DFT code", "known_error": "In our tests on 61 crystals, our DFT code and VASP agreed within 0.05 eV on a centre and 1 point on a share nine times in ten, but another choice of orbitals often changes a share by 10 to 60% of itself, and typically moves a centre by 0.1 eV, or by 0.3 for an early metal's d and 0.7 for a metal's p."}, "notes": ["Our DFT code projects the states on free atoms' orbitals, made orthogonal by Löwdin's method, and our own script averages over energy, so counts and shares are approximate.", "A shell's centre is the mean energy of the middle 80% of its filled states, over all its element's atoms, and its marks are the means around their 10% and 90% points. Its count includes its share of the bonds, so a formally empty shell has one too.", "In our tests against measurement (in arXiv:1505.05245 and arXiv:2007.11150), r²SCAN put the d states of Zn and Cd 1.6 to 3.2 eV too high.", "Energies are from the Fermi level, and states are counted down to −12 eV, or −17 for Sc 3d, Ti 3d and Zn 3d. A shell may have gaps between its marks, so its centre is a mean and needn't be a level. Weight in a distant band can pull a mark far out, and the centre too.", "Densities of states are of both spins, and are converged to about 5%, except beside narrow peaks and in dips. Those at the Fermi level are averaged over about 0.1 eV, so beside a steep edge they take in its tail.", "The rest of the states lies in shells that aren't named, such as most elements' outer s, or in no orbital, as between the atoms. Most metals' empty p shells aren't projected on, so their neighbours' counts and shares take in part of that weight.", "The d shell of Sc is wide enough to take in part of the neighbours' states, so its weight in the filled states and at the Fermi level can be too high."], "structure": {"cell": {"a": 4.28, "c": 5.989}, "sites": [["Sc", "1a", 0, 0, 0], ["Ti", "1d", 0.5, 0.5, 0.5], ["Cu", "4i", 0, 0.5, 0.2662], ["Zn", "1b", 0, 0, 0.5], ["Zn", "1c", 0.5, 0.5, 0]], "relaxed_in": "r²SCAN", "starting_structure": "a calculated one from the Open Quantum Materials Database"}, "values": {"filled_shells": {"Sc 3d": {"electrons_per_atom": 2.2, "centre_eV": -2.15, "lower_mark_eV": -5.4, "upper_mark_eV": -0.2}, "Ti 3d": {"electrons_per_atom": 3.2, "centre_eV": -1.83, "lower_mark_eV": -4.8, "upper_mark_eV": -0.2}, "Cu 3d": {"electrons_per_atom": 9.7, "centre_eV": -3.38, "lower_mark_eV": -4.2, "upper_mark_eV": -2.6}, "Zn 3d": {"electrons_per_atom": 10.0, "centre_eV": -7.25, "lower_mark_eV": -7.4, "upper_mark_eV": -6.9}}, "states_at_the_fermi_level_per_eV_per_atom": 0.49, "mean_states_per_eV_per_atom_in_ranges_from_the_fermi_level": {"−1.5 to 0 eV": 0.52, "−0.3 to 0 eV": 0.55, "0 to 0.3 eV": 0.46, "0 to 1.5 eV": 0.44}, "shares_at_the_fermi_level_percent": {"Ti 3d": 37, "Sc 3d": 24, "Cu 3d": 12, "Zn 3d": 1, "the rest": 26}, "states_at_the_fermi_level_per_eV_per_atom_of_its_element": {"Sc 3d": 0.96, "Ti 3d": 1.45, "Cu 3d": 0.12, "Zn 3d": 0.013}}, "ground_state": {"method": "r²SCAN", "program": "our DFT code", "energy_above_hull_meV_per_atom": 11, "magnetic_order": "none"}, "notes_on_the_results": {"notes": ["Within 1.5 eV of the Fermi level the density of states, per eV and atom and averaged over about 0.1 eV, is highest (0.91) at the upper end of that range. Within 1.5 eV of the Fermi level it is lowest (0.26) at +0.55 eV."]}, "run_times": {"this_property": ["Our DFT code, r²SCAN single point with density of states (8 atoms, 384 k-points, 2,475-point k-mesh for the density of states): 36 s on 4 vCPUs (AMD EPYC)."]}}